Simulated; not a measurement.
{"formula": "Rb2Se3", "space_group": "Cmc2_1", "property": "surface energy and band edges", "of": {"face": "(0 1 0)", "termination": "Rb, with Rb at 0.19 Å and 2 Se at 0.89 Å beneath it as cut"}, "method": {"name": "r²SCAN+rVV10 on a slab, with HSE06 for the band edges that are marked so", "program": "dft", "known_error": "In our tests on ten faces, ionisation energies were on average 0.4 eV off in HSE06 and 0.8 in r²SCAN, and up to 1.1 and 1.7 too low (MgO), and seven faces' affinities 0.3 and 0.4 eV off on average, and up to 0.9 and 1.2; the surface energy is untested."}, "notes": ["The band edges are the crystal's own, and leave out the face's states in the gap.", "The cut breaks 19.7 Rb–Se (3.37 to 4.23 Å) bonds per nm², for the two new faces together.", "The slab is bare and stoichiometric. A learned potential (PET-OMat) chose its cut and starting positions, from which r²SCAN+rVV10 relaxed it, with its middle held. A reconstruction may have been missed."], "caution": "The crystal's structure or ground state is in some doubt; see the notes after the results.", "values": {"surface_energy_J_per_m2": 0.33, "ionisation_energy_eV": 3.3, "electron_affinity_eV": 2.35, "ionisation_energy_hse06_eV": 3.69, "electron_affinity_hse06_eV": 2.12, "gap_at_face_eV": 0.71, "filled_surface_states_above_valence_top_eV": 0.24, "tensile_surface_stress_averaged_over_directions_N_per_m": 0.1, "outer_atoms_move_out_from_slab_middle_A": {"Rb": -0.17}}, "structure": {"cell": {"a": 7.766, "b": 10.853, "c": 7.838}, "sites": [["Rb", "4a", 0, 0.0802, 0], ["Rb", "4a", 0, 0.402, 0.2209], ["Se", "4a", 0, 0.2893, 0.6699], ["Se", "8b", 0.2411, 0.3377, 0.8473]], "relaxed_in": "r²SCAN+rVV10", "starting_structure": "a measured one from the Crystallography Open Database", "slab": {"atoms": 40, "thickness_A": 21.7, "surface_cell": {"a": 7.77, "b": 7.84, "gamma": 90.0}}}, "ground_state": {"method": "r²SCAN+rVV10", "program": "dft", "energy_above_hull_meV_per_atom": 0, "magnetic_order": "none"}, "notes_on_the_results": {"notes": ["Another cut of this face gives 0.38 J/m².", "The remaining notes are on the crystal's structure and ground state.", "At its size, the gap in r²SCAN+rVV10 is typically 20 to 40% too narrow, by our tests, and can be under half the real one."]}, "run_times": {"this_property": ["The learned potential PET-OMat, first guess at the structure, which DFT may not use (10 atoms): 9 s on 4 vCPUs (AMD EPYC).", "The learned potential PET-OMat, screening and relaxations of candidate slabs, 5 runs (at most 128 atoms): from 44 s (1 face) to 4.5 min (13 faces) on 16 vCPUs, summing to 11 min.", "r²SCAN+rVV10 relaxation in a fixed cell, 6 runs (cell with vacuum): from 24 s (20 atoms, 12 k-points, 5 steps) to 42 s (40 atoms, 9 k-points, 5 steps) on 16 vCPUs (AMD EPYC), summing to 3.4 min.", "r²SCAN+rVV10 single point, 23 runs: from 16 s (30 atoms, 9 k-points, cell with vacuum) to 12 min (100 atoms, 30 k-points, cell with vacuum) on 16 vCPUs (AMD EPYC), summing to 47 min.", "r²SCAN+rVV10 single point, 6 runs: from 25 s (10 atoms, 5×5×5 k-mesh) to 38 s (10 atoms, 105 k-points) on 4 vCPUs (AMD EPYC), summing to 3.1 min.", "r²SCAN+rVV10 single point with band energies, 3 runs (bands at 16 k-points, cell with vacuum): from 49 s (30 atoms, 20 k-points) to 81 s (40 atoms, 16 k-points) on 16 vCPUs (AMD EPYC), summing to 3.5 min.", "r²SCAN+rVV10 single point with band energies, 2 runs (10 atoms, bands at 1 k-point): 15 s (48 k-points) and 17 s (64 k-points) on 4 vCPUs (AMD EPYC).", "HSE06 single point with band energies (10 atoms, 48 k-points, bands at 1 k-point): 21 s on 16 vCPUs (AMD EPYC).", "HSE06 single point, 3 runs (9 k-points, cell with vacuum): from 60 s (20 atoms) to 2.5 min (30 atoms) on 16 vCPUs (AMD EPYC), summing to 5.6 min.", "Together these used 19 vCPU-hours.", "These runs were for 9 cuts of its faces together."]}}